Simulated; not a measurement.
{"formula": "LiGaS2", "space_group": "Pna2_1", "property": "an insulator's quasiparticle gap, as photoemission measures it", "method": {"name": "a repeat of G₀W₀, starting from the crystal as relaxed in r²SCAN", "program": "VASP 6.6.1", "settings": {"start": "r²SCAN"}, "as_run": ["G₀W₀ was repeated only on a coarser k-mesh and with the smaller bases, with no estimate of the repeat's own error. The corrections for finer meshes and for the largest basis are our DFT code's in both results, and are unchecked."], "by_quantity": ["band gap, least direct gap: G₀W₀ from r²SCAN"], "the_first_calculation_in_general": "One step of many-body perturbation theory corrects a starting functional's band edges for screened exchange and correlation. Excitons, phonons and spin–orbit coupling, which usually lower absorption edges, are left out. Started from r²SCAN it averaged 0.1 eV above 24 simple solids' measured gaps, and started from HSE06 0.3, scattering by 0.2. From r²SCAN, shallow filled d levels left gaps too narrow, by 1.4 eV in CuCl and 0.5 in ZnO, probably partly because our basis is incomplete. Our DFT code calculates the quasiparticle levels. Our own scripts extrapolate them in plane waves and k-points, interpolate the corrections onto the crystal's denser bands, and for heavy atoms may estimate spin–orbit coupling from its effect in r²SCAN."}, "notes": ["VASP repeated G₀W₀ from r²SCAN on the ground state's structure, with its own PAW files, on 2 k-points. VASP also repeated the runs that extrapolate the basis, up to a cutoff of 165 eV in the screening, on a coarse mesh. The corrections for finer meshes and higher cutoffs are our DFT code's."], "caution": "Some of these results are doubtful; see the notes after them.", "structure": {"cell": {"a": 6.532, "b": 7.87, "c": 6.244}, "sites": [["Li", "4a", 0.0854, 0.1224, 0], ["Ga", "4a", 0.0734, 0.626, 0.0037], ["S", "4a", 0.0663, 0.6163, 0.3699], ["S", "4a", 0.0944, 0.1363, 0.3892]], "relaxed_in": "r²SCAN", "starting_structure": "a measured one from the Crystallography Open Database"}, "values": {"band_gap_by_G₀W₀_from_r²SCAN_in_eV": 4.92, "least_direct_gap_by_G₀W₀_from_r²SCAN_in_eV": 4.92, "excess_of_the_least_direct_gap_over_the_band_gap_by_G₀W₀_from_r²SCAN_in_eV": 0}, "notes_on_the_results": {"notes": ["Band gap by G₀W₀: 4.92 eV with VASP's runs in place of those of our DFT code, against 4.90 from our DFT code alone.", "G₀W₀ was repeated only on a coarser k-mesh and with the smaller bases, with no estimate of the repeat's own error. The corrections for finer meshes and for the largest basis are our DFT code's in both results, and are unchecked."]}, "run_times": {"this_calculation": ["VASP, G₀W₀@r²SCAN quasiparticle energies with their ground state, 2 runs (16 atoms, 2 k-points): 6.8 min (864 bands, 105 eV screening cutoff) and 7.1 min (800 bands, 100 eV screening cutoff) on 16 vCPUs (AMD EPYC).", "VASP, G₀W₀@r²SCAN quasiparticle energies with their ground state (16 atoms, 2 k-points, 1,620 bands, 165 eV screening cutoff): 9.4 min on 60 vCPUs (AMD EPYC).", "Together these used 13 vCPU-hours."]}}